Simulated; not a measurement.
{"formula": "AuCrF6", "space_group": "R-3", "property": "infrared spectrum", "method": {"name": "r²SCAN+U (U = 1 eV on Cr), from the harmonic vibrations at Γ and the Born charges, with those charges from Berry phases, and with the electronic permittivity in HSE06", "program": "dft", "known_error": "In our tests of r²SCAN on 200 measured infrared and Raman lines of 41 crystals, half of the frequencies were within 1.6% and nine in ten within 7%, soft ones worst, but no intensity was compared with a measurement; none of those tests was on a magnet."}, "notes": ["In our tests HSE06's electronic permittivity was 5% below the measured one in MnO, and 7 to 25% below PBEsol+U's in four oxides.", "By symmetry, the optical modes are 3Ag + 3Eg, seen in Raman spectra alone; and 4Au + 4Eu, seen in infrared spectra alone.", "Only a few kinds of bond are examined in naming a mode's motion, so it may also stretch others.", "The lines are at their harmonic, transverse frequencies. Stability away from Γ wasn't calculated. Intensities are areas, averaged over directions and for a mole of the formula as it's written. A relative one has the largest as 100, and is null where symmetry forbids the line. Brackets give the direction of the field that is absorbed. Only the main shares of the kinetic energy are given.", "The values leave out spin–orbit coupling.", "The remaining notes are on the crystal's structure and ground state.", "r²SCAN+U can choose the wrong magnetic order, or give one to a crystal that really has none."], "caution": "The crystal's structure or ground state is in some doubt; see the notes after the results.", "structure": {"cell": {"a": 4.986, "c": 13.943}, "sites": [["Cr", "3a", 0, 0, 0], ["Au", "3b", 0, 0, 0.5], ["F", "18f", 0.0271, 0.3546, 0.745]], "relaxed_in": "r²SCAN+U (U = 1 eV on Cr)", "starting_structure": "a guess, made by putting other elements into a structure that a learned potential had relaxed, and scaling its cell"}, "values": {"infrared_active_lines": 8, "strongest_line_cm-1": 507, "its_intensity_km_per_mol": 1351, "total_intensity_km_per_mol": 2429, "highest_polar_longitudinal_frequency_cm-1": 588, "lines": [{"frequency_cm-1": 149, "symmetry": "Eg", "relative_intensity": null, "raman_active": true, "kinetic_energy": "F 100%", "motion": "turns CrF₆ groups"}, {"frequency_cm-1": 151, "symmetry": "Eu (⊥ c)", "relative_intensity": 6, "raman_active": false, "kinetic_energy": "F 80%, Au 18%", "motion": "bends CrF₆ groups"}, {"frequency_cm-1": 154, "symmetry": "Au (∥ c)", "relative_intensity": 7, "raman_active": false, "kinetic_energy": "F 66%, Au 31%"}, {"frequency_cm-1": 210, "symmetry": "Eu (⊥ c)", "relative_intensity": 4, "raman_active": false, "kinetic_energy": "F 50%, Cr 29%, Au 21%"}, {"frequency_cm-1": 237, "symmetry": "Ag", "relative_intensity": null, "raman_active": true, "kinetic_energy": "F 100%"}, {"frequency_cm-1": 268, "symmetry": "Au (∥ c)", "relative_intensity": 0, "raman_active": false, "kinetic_energy": "F 60%, Cr 37%", "motion": "bends CrF₆ groups"}, {"frequency_cm-1": 287, "symmetry": "Ag", "relative_intensity": null, "raman_active": true, "kinetic_energy": "F 100%"}, {"frequency_cm-1": 304, "symmetry": "Eg", "relative_intensity": null, "raman_active": true, "kinetic_energy": "F 100%", "motion": "bends CrF₆ groups"}, {"frequency_cm-1": 366, "symmetry": "Au (∥ c)", "relative_intensity": 2, "raman_active": false, "kinetic_energy": "F 77%", "motion": "bends CrF₆ groups"}, {"frequency_cm-1": 392, "symmetry": "Eu (⊥ c)", "relative_intensity": 4, "raman_active": false, "kinetic_energy": "F 73%, Cr 20%", "motion": "bends CrF₆ groups"}, {"frequency_cm-1": 431, "symmetry": "Eg", "relative_intensity": null, "raman_active": true, "kinetic_energy": "F 100%", "motion": "stretches Cr–F antisymmetrically"}, {"frequency_cm-1": 484, "symmetry": "Ag", "relative_intensity": null, "raman_active": true, "kinetic_energy": "F 100%", "motion": "stretches Cr–F symmetrically"}, {"frequency_cm-1": 504, "symmetry": "Au (∥ c)", "relative_intensity": 56, "raman_active": false, "kinetic_energy": "F 66%, Cr 34%", "motion": "stretches Cr–F antisymmetrically"}, {"frequency_cm-1": 507, "symmetry": "Eu (⊥ c)", "relative_intensity": 100, "raman_active": false, "kinetic_energy": "F 66%, Cr 33%", "motion": "stretches Cr–F antisymmetrically"}]}, "ground_state": {"method": "r²SCAN+U", "program": "dft", "energy_above_hull_meV_per_atom": 80, "magnetic_order": "ferrimagnetic"}, "notes_on_the_results": {"notes": ["The Born charges, as means over directions and each element's atoms, are 2.70 for Cr, 3.57 for Au and −1.04 for F. A line's dipole needn't follow from the mean Born charges, since their principal values run from −2.24 to −0.42 for F.", "The remaining notes are on the crystal's structure and ground state.", "The crystal has moments on Au, which has no U, and in our tests on such compounds the gap in r²SCAN+U was typically a third of HSE06's."]}, "run_times": {"this_property": ["r²SCAN+U finite-difference Γ-point phonons with their ground state (8 atoms, 245 k-points, spin-polarised): 95 s on 16 vCPUs (Intel Xeon).", "r²SCAN+U single point with Berry-phase polarisation (8 atoms, 8×8×8 k-mesh, spin-polarised): 45 s on 4 vCPUs (Intel Xeon).", "r²SCAN+U single point with Berry-phase polarisation, 8 runs (8 atoms, 8×8×8 k-mesh, spin-polarised): 27 to 41 s each on 16 vCPUs (Intel Xeon), summing to 4.5 min.", "HSE06 single point (8 atoms, 98 k-points, spin-polarised): 27 s on 16 vCPUs (Intel Xeon).", "HSE06 DFPT permittivity and Born charges with their ground state (8 atoms, 98 k-points, further k-points of its own for the field's response, spin-polarised): 4.8 min on 16 vCPUs (Intel Xeon).", "Together these used 3.1 vCPU-hours."]}}